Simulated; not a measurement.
{"formula": "BaCaZn", "space_group": "P4/nmm", "property": "relaxed structure and formation energy", "method": {"name": "r²SCAN+rVV10", "program": "dft", "known_error": "On layered crystals in our tests, it missed measured formation enthalpies by 0.08 eV per atom and volumes by 1.9% on average. Its competing phases and elements may have used any of our builds. Put on one zero, their energies agreed within 0.13 meV per atom in nine of ten, but about one magnetic run in fifty ended in another state."}, "notes": ["A learned potential took the relaxation's first steps, and DFT finished it. No distortion of lower symmetry was looked for, except any that an order of spins or orbitals brings, so the crystal may be unstable against one.", "The states at the Fermi level are averaged over about 0.1 eV."], "values": {"formation_energy_eV_per_atom": -0.132, "energy_above_hull_meV_per_atom": null, "cohesive_energy_eV_per_atom": 2.17, "band_gap_eV": 0.0, "states_at_fermi_level_per_eV_per_atom": 0.93, "unenhanced_sommerfeld_coefficient_mJ_per_K2_per_mol_of_atoms": 2.18, "density_g_per_cm3": 3.79, "volume_Å3_per_atom": 35.5, "magnetic_order": "antiferromagnetic", "kind_of_order_is_decided_in_this_method": false, "net_moment_μB_per_formula_unit": 0.0, "dimensions_of_bonding": 2, "is_polar": false, "nearest_neighbours_Å": {"Ca–Zn": 3.16, "Ba–Zn": 3.48}, "neighbours": {"Ba": "4 Zn at 3.48 Å, 1 Ca at 3.67 Å and 4 Ba at 3.90 Å", "Ca": "4 Zn at 3.16 Å, 1 Ba at 3.67 Å and 8 Ca (4 at 3.90 and 4 at 3.93 Å)", "Zn": "4 Ca at 3.16 Å and 4 Ba at 3.48 Å"}, "shortest_distances_of_other_pairs_Å": {"Zn–Zn": 3.9}, "lowest_mixture_of_other_formulas": [{"formula": "Ca2Zn", "space_group": "I4/mmm", "share_of_atoms": 0.333, "formation_energy_eV_per_atom": -0.16, "structure_is_by_analogy": true}, {"formula": "CaZn2", "space_group": "Imma", "share_of_atoms": 0.333, "formation_energy_eV_per_atom": -0.307, "structure_is_from": "the Materials Project"}, {"formula": "Ba", "share_of_atoms": 0.333}], "energy_above_that_mixture_meV_per_atom": null}, "structure": {"origin_choice": 2, "cell": {"a": 3.895, "c": 14.038}, "sites": [["Ba", "2c", 0.25, 0.25, 0.1386], ["Ca", "2c", 0.25, 0.25, 0.3999], ["Zn", "2c", 0.25, 0.25, 0.71]], "relaxed_in": "r²SCAN+rVV10", "before_relaxation": {"source": "a calculated one from the Open Quantum Materials Database", "space_group": "P4/nmm", "origin_choice": 2, "cell": {"a": 3.936, "c": 13.862}, "sites": [["Ba", "2c", 0.25, 0.25, 0.1322], ["Ca", "2c", 0.25, 0.25, 0.4], ["Zn", "2c", 0.25, 0.25, 0.7146]]}}, "notes_on_the_results": {"notes": ["The hull is built from a list of measured and predicted phases of these elements, in the same method. Most of those were relaxed by a learned potential and then loosely by DFT, which in a few left the potential's cell as it was. Unlike the crystal, the competing phases and elements weren't searched for opposed orders of spins that no one atom holds, which could lower some of them.", "The strongest bonds, judged by their lengths, form layers, and the shortest contact between those is Ba–Ba at 4.77 Å.", "The formation energy is relative to bcc Ba, fcc Ca and hcp Zn. The magnetic state that is counted for Ba may not be the lowest in this method, and a lower one would raise the formation energy.", "The magnetic order is undecided, since the lowest states are too close to rank with confidence. Each spin is spread over several atoms or lies between them. The spin density's absolute value adds up to 0.38 μB per formula unit, and the moments within atomic spheres, without their signs, to 0.05. The state that counts as parallel spins has a net moment of 0.07 μB per formula unit, though part of that state's own spin density is opposed, so that its absolute value adds up to 0.41. DFT often gives a metal weak moments that the real one lacks, so this one's may not be real."]}, "run_times": {"relaxation_and_ground_state": ["The learned potential PET-MAD, first guess at the structure, which DFT may not use (6 atoms): 10 s on 4 vCPUs (Intel Xeon).", "r²SCAN+rVV10 single point, 9 runs (6 atoms): from 8 s (243 k-points, light settings) to 22 s (243 k-points, spin-polarised, light settings) on 4 vCPUs (AMD EPYC), summing to 2.1 min.", "r²SCAN+rVV10 single point, 3 runs (12 atoms, spin-polarised, light settings): from 11 s (98 k-points) to 26 s (128 k-points) on 16 vCPUs (AMD EPYC), summing to 50 s.", "r²SCAN+rVV10 relaxation (6 atoms, 196 k-points, 6 steps): 21 s on 4 vCPUs (AMD EPYC).", "r²SCAN+rVV10 relaxation, 2 runs (6 atoms, 486 k-points, 5 steps): 12 s and 37 s (spin-polarised) on 16 vCPUs (AMD EPYC).", "r²SCAN+rVV10 single point, 16 runs (spin-polarised): from 23 s (6 atoms, 100 k-points, light settings) to 2.9 min (6 atoms, 486 k-points) on 4 vCPUs (Intel Xeon), summing to 18 min.", "r²SCAN+rVV10 single point (12 atoms, 242 k-points, spin-polarised): 1.8 min on 16 vCPUs (Intel Xeon).", "r²SCAN+rVV10 relaxation (6 atoms, 486 k-points, spin-polarised, 5 steps): 4.8 min on 4 vCPUs (Intel Xeon).", "r²SCAN+rVV10 single point with band energies (6 atoms, 486 k-points, bands at 123 k-points, spin-polarised): 4.3 min on 4 vCPUs (Intel Xeon).", "Together these used 2.9 vCPU-hours."]}}